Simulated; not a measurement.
{"formula": "Cu2Cr3HfS8", "space_group": "Pmna", "property": "vacancy", "of": {"defect": "S vacancy", "site": ["S", "4h", 0, 0.488, 0.747], "charge": 0}, "method": {"name": "r²SCAN supercell, relaxed in a fixed cell", "program": "dft", "known_error": "In 25 pure metals the vacancy's energy was 0.3 eV from the measured one on average and up to 1.1 eV off; no alloy or metallic compound was checked, and of magnetic compounds only two oxides, whose O vacancies were 0.3 and 0.9 eV too high."}, "notes": ["It is in a ferromagnetic supercell of 56 atoms that repeats every 10.0 Å.", "In the compound the chemical potential of S is at most its element's, and wherever it is lower, the vacancy costs less by as much.", "An element's sites are numbered in the order in which the structure lists them.", "The values leave out spin–orbit coupling.", "The remaining notes are on the crystal's structure and ground state.", "Without a U, r²SCAN can turn an insulating sulfide or selenide with moments into a metal, as r²SCAN did GaV₄S₈ in our tests, though most such metals had no gap in HSE06 either.", "r²SCAN can give a metal moments that are too large, or that the real one lacks, and can choose the wrong order."], "structure": {"cell": {"a": 7.101, "b": 7.036, "c": 9.983}, "sites": [["Cu", "4h", 0, 0.2369, 0.3737], ["Cr", "2a", 0, 0, 0], ["Cr", "4g", 0.25, 0.748, 0.25], ["Hf", "2d", 0, 0.5, 0], ["S", "4h", 0, 0.0215, 0.7603], ["S", "4h", 0, 0.488, 0.747], ["S", "8i", 0.2429, 0.2387, 0.9916]], "relaxed_in": "r²SCAN", "starting_structure": "a guess, made by putting other elements into another crystal's structure, and relaxing or resizing it with learned potentials"}, "values": {"formation_energy_with_its_atom_put_in_its_element_eV": 2.11, "the_same_with_no_atom_moved_eV": 3.16, "element_as": "orthorhombic S₈ (space group Fddd)", "change_of_net_moment_muB": 1.5}, "ground_state": {"method": "r²SCAN", "program": "dft", "energy_above_hull_meV_per_atom": 0, "magnetic_order": "ferromagnetic"}, "notes_on_the_results": {"notes": ["Of the sites that DFT relaxed, the cheapest is S2.", "Relaxing moves the nearest atoms: 1 Cu by 0.57 Å outwards; 2 Cr by 0.23 Å outwards; 1 Hf by 0.40 Å outwards. The distances that shorten by 0.4 Å or more, to under 3.6 Å, are 1 Cu–Cu from 4.18 to 3.52 Å and 2 Cu–S from 3.99 to 3.51 Å.", "A learned potential (PET-OMat) gave DFT its first guesses, and found no other low minimum by pushing the atoms around this vacancy. From the undistorted crystal, DFT reached the same energy. Also relaxed: S3, 0.07 eV higher (its largest move is Cu's 0.50 Å); S1, 0.08 eV higher (its largest move is Cu's 0.60 Å).", "The remaining notes are on the crystal's structure and ground state.", "The ground state's Fermi level lies about 0.4 eV below a gap of about 0.3 eV, with 2 holes between them for every 28 atoms."]}, "run_times": {"this_property": ["The learned potential PET-OMat, relaxations of a supercell with a vacancy (55 atoms, 3 defect positions): 39 s on 16 vCPUs (Intel Xeon).", "r²SCAN relaxation in a fixed cell, 7 runs (16 k-points, spin-polarised): from 68 s (56 atoms, 5 steps) to 1.7 min (55 atoms, 6 steps) on 16 vCPUs (AMD EPYC), summing to 9.6 min.", "r²SCAN single point, 8 runs (spin-polarised): from 14 s (28 atoms, 32 k-points) to 5.6 min (55 atoms, 128 k-points) on 16 vCPUs (AMD EPYC), summing to 18 min.", "Together these used 7.5 vCPU-hours.", "Its runs, timed or not, include those on the perfect crystal, but not any shared ones behind its element's energy."]}}